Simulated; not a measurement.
{"formula": "Sr2PtInO6", "space_group": "P2_1/c", "property": "magnetic ground state among collinear orders", "method": {"name": "r²SCAN", "program": "dft", "known_error": "On oxides and halides that come out as metals without a U in our tests, it told rightly whether a magnet has a net moment or is an antiferromagnet in 25 of 44, and gave moments to 32 of 38 that have no magnetic order. Its competing phases and elements may have used one too. Put on one zero, their energies agreed within 0.13 meV per atom in nine of ten, but about one magnetic run in fifty ended in another state."}, "notes": ["The moments are spins alone, and a site's is that within a sphere whose radius is about 0.4 of its atom's shortest bond.", "A label such as O1 counts that element's sites, in the structure's order.", "The values with spin–orbit coupling rest on a further run, with no atom moved and the spins started along c. All the others leave it out.", "Without a U, r²SCAN can turn an insulating oxide or halide with moments into a metal.", "The magnetic orders were compared without spin–orbit coupling, which is strong on Pt, and can change which is lowest.", "r²SCAN can give a metal moments that are too large, or that the real one lacks, and can choose the wrong order."], "caution": "Some of these results are doubtful; see the notes after them.", "structure": {"cell": {"a": 5.703, "b": 5.726, "c": 9.854, "beta": 125.09}, "sites": [["Sr", "4e", 0.2418, 0.037, 0.7493], ["Pt", "2a", 0, 0, 0], ["In", "2d", 0.5, 0, 0.5], ["O", "4e", 0.1603, 0.2208, 0.4603], ["O", "4e", 0.2384, 0.7036, 0.4604], ["O", "4e", 0.3151, 0.0164, 0.2402]], "relaxed_in": "r²SCAN", "starting_structure": "a calculated one from the Alexandria database"}, "values": {"magnetic_order": "ferromagnetic", "kind_of_order_is_decided_in_this_method": false, "net_moment_μB_per_formula_unit": 0.99, "magnetisation_T": 0.087, "site_moments_μB": {"Pt": 0.32, "O1": 0.1, "O2": 0.09, "O3": 0.09}, "spin_polarisation_at_fermi_level_percent": -84, "with_spin_orbit": {"sizes_of_spin_moments_μB": {"Pt": 0.13}, "net_spin_moment_μB_per_formula_unit": 0.38}, "without_it_on_the_same_k_points": {"sizes_of_spin_moments_μB": {"Pt": 0.32}, "net_spin_moment_μB_per_formula_unit": 0.98}, "list_of_orders": [{"order": "parallel spins", "energy_meV_per_magnetic_atom": 0}, {"order": "spins opposed in half of the Pt–Pt pairs at 5.71 Å", "energy_meV_per_magnetic_atom": 1.2}, {"order": "spins opposed in 1/3 of the Pt–Pt pairs at 5.71 Å", "energy_meV_per_magnetic_atom": 7.0}, {"order": "spins opposed in 2/3 of the Pt–Pt pairs at 5.71 Å (0.2 μB on Pt)", "energy_meV_per_magnetic_atom": 12.2}]}, "ground_state": {"method": "r²SCAN", "program": "dft", "energy_above_hull_meV_per_atom": 8}, "notes_on_the_results": {"notes": ["By their coarse meshes of k-points, the list's energies can be several meV off.", "The polarisation is averaged over about 0.1 eV, and is negative since it favours the minority spin.", "The magnetic order is undecided, since the lowest states are too close to rank with confidence. One of them has opposed spins and no net moment, and the values are for another.", "This is the lowest state found from nine collinear starts. The list's distances and energies, per Pt, are from rougher runs with fewer k-points, on the structure relaxed from parallel spins. With the two compared states relaxed and with the full k-points, the best other state lies 0.1 meV per Pt higher. The list leaves out further states, from +8.2 up.", "The majority spin has a gap of 1.77 eV, with the Fermi level within 0.05 eV of its lower edge."]}}